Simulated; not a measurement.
{"formula": "Na2CeS3", "space_group": "C2/m", "property": "band gap", "method": {"name": "HSE06, without phonons or spin–orbit coupling, but for the values that name the coupling", "program": "dft", "known_error": "In our three tests on gaps that end in an empty f level, HSE06 without spin–orbit coupling lay 0 to 1.1 eV above the measured optical gap."}, "notes": ["HSE06's band edges were sought on its k-mesh, at points where the ground state's bands lie at or near their edges, and where its own levels pointed to a narrower gap. So a place that symmetry doesn't fix is usually taken from those bands, and is only rough.", "Coordinates of k are in the reciprocal axes of the conventional cell.", "The remaining notes are on the crystal's structure and ground state.", "r²SCAN leaves the 4f electron of trivalent Ce at the Fermi level, which can make an insulator a metal. A partly filled 4f shell has several states in r²SCAN, and a calculation can end in one that is up to 0.1 eV per atom above the lowest."], "caution": "The crystal's structure or ground state is in some doubt; see the notes after the results.", "structure": {"cell": {"a": 7.043, "b": 12.189, "c": 6.96, "beta": 109.84}, "sites": [["Na", "2a", 0, 0, 0], ["Na", "2d", 0, 0.5, 0.5], ["Na", "4g", 0, 0.3399, 0], ["Ce", "4h", 0, 0.1673, 0.5], ["S", "4i", 0.2239, 0, 0.7322], ["S", "8j", 0.2454, 0.1772, 0.2699]], "relaxed_in": "r²SCAN", "starting_structure": "a calculated one, made by putting other elements into a structure from the Materials Project or the Crystallography Open Database and relaxing it with the learned potential PET-OMat"}, "values": {"band_gap_eV": 2.46, "gap_type": "indirect", "valence_top_at": "near k = (0.23, 0.39, −0.18)", "conduction_bottom_at": "Γ", "least_direct_gap_eV": 2.52, "least_direct_gap_at": "near k = (0.33, 0, 0)", "band_gap_with_spin_orbit_eV": 2.38}, "ground_state": {"method": "r²SCAN", "program": "dft", "energy_above_hull_meV_per_atom": 0, "band_gap_eV": 1.52, "magnetic_order": "none"}, "notes_on_the_results": {"notes": ["The gap with spin–orbit coupling is HSE06's, less the 0.08 eV that the coupling takes from the gap in r²SCAN on this structure.", "The remaining notes are on the crystal's structure and ground state.", "Its Ce comes out tetravalent, with no moment, which is doubtful in a compound without N, O, F or Cl: in our tests Ce was trivalent in all 30 such compounds that had a gap and a measured structure, though most of their formulas ask for that. So the real crystal, if it exists, may have moments on Ce, and then a narrower gap or none, whatever the method's usual error."]}, "run_times": {"this_property": ["HSE06 single point with band energies (12 atoms, 36 k-points, bands at 5 k-points): 1.9 min on 16 vCPUs (Intel Xeon).", "r²SCAN+SOC single point with band energies (12 atoms, 36 k-points, with a search for the band edges over many further k-points): 8 s on 16 vCPUs (AMD EPYC).", "Together these used 32 vCPU-minutes.", "Of these, the runs added for a study of the band edges with spin–orbit coupling (methods run: r²SCAN+SOC) used 2.1 vCPU-minutes.", "A calculation may also rest on runs that weren't added for it."]}}